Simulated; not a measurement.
{"formula": "Sr2InRhO6", "space_group": "Fm-3m", "property": "electric field gradients and quadrupole couplings", "method": {"name": "r²SCAN", "program": "dft", "known_error": "In our tests on 74 crystals, none a known magnet or with a U, 83 quadrupole couplings lay typically 10% from the measured ones, but small ones can be far off, and in four salts with nearly degenerate d orbitals Fe's Mössbauer splittings were mostly 1.6 to 3 times too large."}, "notes": ["The gradients are for atoms at rest. Vzz is the tensor's principal value of largest size. A coupling is the size of eQVzz/h, for the isotope's tabulated quadrupole moment Q (Stone, IAEA, INDC(NDS)-0833, 2021).", "Spin–orbit coupling is left out, which can move the gradients at and beside In. In our tests it moved some heavy elements' by next to nothing, and Bi's in Bi₂Se₃ by over half.", "The gradients are those of the magnetic state, whose order, uneven filling of the orbitals or slight distortion can give a site a gradient or an asymmetry that the structure's symmetry forbids. Where it makes a site's atoms differ, the largest is given. An NQR line leaves out the hyperfine field of that order, which would split it.", "The remaining notes are on the crystal's structure and ground state.", "Without a U, r²SCAN can turn an insulating oxide or halide with moments into a metal.", "r²SCAN can give a metal moments that are too large, or that the real one lacks, and can choose the wrong order."], "caution": "The crystal's structure or ground state is in some doubt; see the notes after the results.", "structure": {"cell": {"a": 8.062}, "sites": [["Sr", "8c", 0.25, 0.25, 0.25], ["In", "4a", 0, 0, 0], ["Rh", "4b", 0.5, 0.5, 0.5], ["O", "24e", 0.2598, 0, 0]], "relaxed_in": "r²SCAN", "starting_structure": "a calculated one from the Alexandria database"}, "values": {"sites": {"Sr": {"Vzz_1e21_V_per_m2": 0.0}, "In": {"Vzz_1e21_V_per_m2": 0.0}, "Rh": {"Vzz_1e21_V_per_m2": 0.0}, "O": {"Vzz_1e21_V_per_m2": 10.2, "asymmetry": 0.0, "Vzz_axis": "along ⟨100⟩ (along its bonds to In and Rh)", "isotope": "17O", "quadrupole_coupling_size_MHz": 6.33, "highest_NQR_line_MHz": 1.9}}}, "ground_state": {"method": "r²SCAN", "program": "dft", "energy_above_hull_meV_per_atom": 37, "magnetic_order": "ferromagnetic"}, "notes_on_the_results": {"notes": ["Among the atoms of O, Vzz lies along 3 different directions.", "By Löwdin's projections, O's p orbital along the axis of Vzz holds 1.49 electrons, and the two across it 1.74 each on average. These counts move charge from anions to cations, so they compare only between sites with like neighbours, and to about 0.03 electron. In our tests such counts followed large changes of a gradient, but not always those of about 10%.", "The remaining notes are on the crystal's structure and ground state.", "The Rh ions lie on a symmetry axis and, by a rough count from the net moment, may have their d level partly filled. Uniform strains that split it led to no clearly lower state, but no run started from a Jahn–Teller distortion that alternates from ion to ion. So r²SCAN could have missed a gap that needs such a distortion, or an order of the orbitals or charges.", "The ground state leaves out spin–orbit coupling, which is strong on Rh, and can change or remove the moments, and with them the order and any gap."]}, "run_times": {"this_property": ["r²SCAN single point with electric field gradients (10 atoms, 15×15×15 k-mesh, spin-polarised): 10 s on 16 vCPUs (AMD EPYC).", "r²SCAN single point with electric field gradients (10 atoms, 11×11×11 k-mesh, spin-polarised): 30 s on 4 vCPUs (Intel Xeon).", "r²SCAN single point (10 atoms, 1,024 k-points, spin-polarised): 30 s on 4 vCPUs (Intel Xeon).", "Together these used 6.7 vCPU-minutes."]}}